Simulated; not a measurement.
{"conductor": "PtAl2 (fluorite)", "space_group": "Fm-3m (225)", "shape": "a free-standing (100) film with both faces ending in Al", "atoms_in_the_bare_cut's_repeat": "Al22Pt10", "nominal_thickness_nm_at_r²SCAN's_lattice": 3.15, "series": ["The (100) films of PtAl2 (fluorite) with both faces ending in Al", "Conductors' bare films of about 3 nm in thickness"], "about": "The ballistic conductance counts the channels that are open along the current, with the atoms at rest. It's the most that this perfect periodic structure could pass, with ideal contacts, and isn't a resistivity: a real line conducts far less once it's longer than a mean free path, and roughness can scatter its surface's states most.", "method": "Plane-wave PAW DFT in VASP, in r²SCAN, PBEsol, RPBE and PBEsol+SOC, at 450 eV, with the datasets Al and Pt, about 15 Å of vacuum and no dipole correction. The structure is r²SCAN's, and in PBEsol and RPBE it's scaled evenly to that method's own bulk volume, without being relaxed again. PBEsol+SOC adds spin–orbit coupling to PBEsol's converged potential, without further self-consistency. The self-consistent run, which gives the work function, has a Gaussian smearing of 0.06 eV, and k-points that span 60 Å or more. In its fixed potential we took the bands and their slopes at 66 k-points in r²SCAN. Our own script then continued each level linearly across its cell of that mesh, found the chemical potential at 300 K, and averaged the number of open channels over the electrons' energies. The bulk's values are calculated likewise, along the same direction. The nominal thickness is that of a layer that holds the conductor's atoms at the bulk's mean volume for an atom. The excess energy is at 0 K, over as much of the bulk crystal as its atoms make, with the rest as Al metal. That is a lower bound, as the conductor may form a richer compound before it can stand beside that element. 1 fΩ m² is 10⁻¹⁵ Ω m², and one quantum is 77.5 µS.", "structure_found_by": "It's a flat cut through the crystal. It keeps r²SCAN's bulk lattice along its plane, in the shortest repeat. PBEsol relaxed all its atoms, both as cut and from a shaken start with no symmetry. The shaken one ended no lower, to within 9 meV, so r²SCAN then relaxed the other. Longer repeats and other packings weren't searched, so it needn't be the lowest form, and a real film might reconstruct or break up. r²SCAN's relaxation has 0.1 eV of smearing, and k-points that span 40 Å or more. With those it also tried a start with parallel moments and one with mixed signs. No moment of 0.1 μB stayed that lowers the cell by 3 meV, so the final runs start with no spin.", "tests": "Our sums gave free electrons' exact conductance within 1% in one, two and three dimensions, but they can miscount at a node or a small gap, usually upwards, unless the mesh there is very fine. Several metals' bulk conductances are within about 1% of those that a second code, our DFT code, gave by another method, and CoSi's and CuAl2's within 3%. A finer mesh moved most tested bulks' by at most about 1%. In seven films, of Cu, Ru, Mo, NiAl, MoP, CoSi and NbAs, a cutoff of 600 eV, 5 Å more vacuum, denser k-points or a finer mesh for the bands moved r²SCAN's conductance by at most 1.1%, its excess energy by 0.4% and its work function by 0.03 eV (0.7%). ", "lab_check": "The conductance hasn't been checked against measurements. The work functions missed our check, on 24 clean faces of ten elements, in films of 1.5 nm or more, against Derry, Kern and Worth's recommended values (as arXiv:1902.07811 quotes them). On average r²SCAN's were 0.28 eV (5.9%) off, PBEsol's 0.20 eV (4.2%) and RPBE's 0.41 eV (8.7%), mostly too low, where our mark was 5%. Their changes between faces were 38 to 43% off, against a mark of 35%, though about 89% had the right sign.", "results": {"r²SCAN": {"ballistic_conductance_along": {"[011]": {"in_quanta_of_2e2_over_h_per_nm_of_width": 30.8, "per_area_of_the_cross_section_per_fOhm_m2": 0.759, "the_bulk's_per_fOhm_m2": 0.89, "over_the_bulk's": 0.853, "quanta_with_the_chemical_potential_shifted_by_eV": {"-0.2": 32.9, "-0.1": 32.3, "+0.1": 31.2, "+0.2": 30.4}, "conductivity_over_the_bulk's_if_all_states_had_one_lifetime": 0.773}, "[001]": {"in_quanta_of_2e2_over_h_per_nm_of_width": 31.9, "per_area_of_the_cross_section_per_fOhm_m2": 0.785, "the_bulk's_per_fOhm_m2": 0.921, "over_the_bulk's": 0.852, "quanta_with_the_chemical_potential_shifted_by_eV": {"-0.2": 33.9, "-0.1": 33.3, "+0.1": 32.5, "+0.2": 31.6}, "conductivity_over_the_bulk's_if_all_states_had_one_lifetime": 0.773}}, "density_of_states_at_the_chemical_potential_per_eV_and_atom_of_the_conductor": 0.361, "the_bulk's_density_of_states": 0.376, "work_function_eV": 4.0, "excess_energy_eV_per_atom": 0.095, "excess_energy_per_nominal_surface_J_m2": 1.4}, "PBEsol": {"lengths_scaled_by": 0.9993, "ballistic_conductance_along": {"[011]": {"in_quanta_of_2e2_over_h_per_nm_of_width": 30.6, "per_area_of_the_cross_section_per_fOhm_m2": 0.754, "the_bulk's_per_fOhm_m2": 0.89, "over_the_bulk's": 0.848, "quanta_with_the_chemical_potential_shifted_by_eV": {"-0.2": 32.7, "-0.1": 32.4, "+0.1": 30.8, "+0.2": 31.8}, "conductivity_over_the_bulk's_if_all_states_had_one_lifetime": 0.758}, "[001]": {"in_quanta_of_2e2_over_h_per_nm_of_width": 31.6, "per_area_of_the_cross_section_per_fOhm_m2": 0.779, "the_bulk's_per_fOhm_m2": 0.922, "over_the_bulk's": 0.844, "quanta_with_the_chemical_potential_shifted_by_eV": {"-0.2": 33.8, "-0.1": 33.5, "+0.1": 31.8, "+0.2": 32.8}, "conductivity_over_the_bulk's_if_all_states_had_one_lifetime": 0.758}}, "density_of_states_at_the_chemical_potential_per_eV_and_atom_of_the_conductor": 0.378, "the_bulk's_density_of_states": 0.392, "work_function_eV": 4.01, "excess_energy_eV_per_atom": 0.097, "excess_energy_per_nominal_surface_J_m2": 1.43}, "RPBE": {"lengths_scaled_by": 1.0129, "ballistic_conductance_along": {"[011]": {"in_quanta_of_2e2_over_h_per_nm_of_width": 30.1, "per_area_of_the_cross_section_per_fOhm_m2": 0.733, "the_bulk's_per_fOhm_m2": 0.865, "over_the_bulk's": 0.846, "quanta_with_the_chemical_potential_shifted_by_eV": {"-0.2": 32.3, "-0.1": 31.6, "+0.1": 30.9, "+0.2": 31.7}, "conductivity_over_the_bulk's_if_all_states_had_one_lifetime": 0.756}, "[001]": {"in_quanta_of_2e2_over_h_per_nm_of_width": 31.3, "per_area_of_the_cross_section_per_fOhm_m2": 0.762, "the_bulk's_per_fOhm_m2": 0.899, "over_the_bulk's": 0.848, "quanta_with_the_chemical_potential_shifted_by_eV": {"-0.2": 33.2, "-0.1": 32.8, "+0.1": 32.1, "+0.2": 32.8}, "conductivity_over_the_bulk's_if_all_states_had_one_lifetime": 0.756}}, "density_of_states_at_the_chemical_potential_per_eV_and_atom_of_the_conductor": 0.39, "the_bulk's_density_of_states": 0.403, "work_function_eV": 3.89, "excess_energy_eV_per_atom": 0.085, "excess_energy_per_nominal_surface_J_m2": 1.22}, "PBEsol+SOC": {"lengths_scaled_by": 0.9993, "ballistic_conductance_along": {"[011]": {"in_quanta_of_2e2_over_h_per_nm_of_width": 27.0, "per_area_of_the_cross_section_per_fOhm_m2": 0.664, "the_bulk's_per_fOhm_m2": 0.857, "over_the_bulk's": 0.775, "quanta_with_the_chemical_potential_shifted_by_eV": {"-0.2": 30.5, "-0.1": 28.8, "+0.1": 27.9, "+0.2": 28.4}, "conductivity_over_the_bulk's_if_all_states_had_one_lifetime": 0.615}, "[001]": {"in_quanta_of_2e2_over_h_per_nm_of_width": 26.5, "per_area_of_the_cross_section_per_fOhm_m2": 0.653, "the_bulk's_per_fOhm_m2": 0.869, "over_the_bulk's": 0.751, "quanta_with_the_chemical_potential_shifted_by_eV": {"-0.2": 30.6, "-0.1": 28.8, "+0.1": 27.6, "+0.2": 28.6}, "conductivity_over_the_bulk's_if_all_states_had_one_lifetime": 0.615}}, "density_of_states_at_the_chemical_potential_per_eV_and_atom_of_the_conductor": 0.37, "the_bulk's_density_of_states": 0.395}}, "agreement_on_the_conductance_per_area": {"[011]": {"range_across_methods_as_percent_of_their_mean": 13, "it_is": "below the bulk's in every method"}, "[001]": {"range_across_methods_as_percent_of_their_mean": 18, "it_is": "below the bulk's in every method"}}, "inside_the_film": {"about": "In r²SCAN. The shares of the conductance along [011] weigh each state by its projections on the atoms' spheres, which favour d orbitals.", "layers": 21, "spacings_of_the_top_layers_in_the_bulk_and_here_A": [[1.475, 1.307], [1.475, 1.563], [1.475, 1.478]], "percent_of_the_conductance_by_layer_from_the_top": [["Al2", 2.8], ["Pt", 6.0], ["Al2", 2.5], ["Pt", 6.8], ["Al2", 2.8], ["Pt", 7.3], ["Al2", 2.9], ["Pt", 7.4], ["Al2", 2.8], ["Pt", 7.3], ["Al2", 2.9], ["Pt", 7.3], ["Al2", 2.8], ["Pt", 7.4], ["Al2", 2.9], ["Pt", 7.3], ["Al2", 2.8], ["Pt", 6.8], ["Al2", 2.5], ["Pt", 6.0], ["Al2", 2.8]], "surface_states": {"about": "States with over three quarters of their weight within 5 Å of the outermost atoms. We haven't tested which of them are topological.", "percent_of_the_conductance": 4, "percent_of_the_atoms_that_lie_there": 38}}, "structure_in_r²SCAN": {"repeat_A": [[4.172, 0.0, 0.0], [0.0, 4.172, 0.0]], "currents'_directions": {"[011]": [1.0, 0.0, 0.0], "[001]": [0.707, 0.707, 0.0]}, "atoms_A": [["Al", 4.172, 2.086, 7.574], ["Al", 2.086, 0.0, 7.574], ["Pt", 2.086, 2.086, 8.881], ["Al", 2.086, 0.0, 10.444], ["Al", 4.172, 2.086, 10.444], ["Pt", 4.172, 0.0, 11.921], ["Al", 4.172, 2.086, 13.388], ["Al", 2.086, 0.0, 13.388], ["Pt", 2.086, 2.086, 14.878], ["Al", 2.086, 0.0, 16.351], ["Al", 4.172, 2.086, 16.351], ["Pt", 4.172, 0.0, 17.823], ["Al", 4.172, 2.086, 19.299], ["Al", 2.086, 0.0, 19.299], ["Pt", 2.086, 2.086, 20.774], ["Al", 2.086, 0.0, 22.25], ["Al", 4.172, 2.086, 22.25], ["Pt", 4.172, 0.0, 23.726], ["Al", 4.172, 2.086, 25.201], ["Al", 2.086, 0.0, 25.201], ["Pt", 2.086, 2.086, 26.677], ["Al", 2.086, 0.0, 28.149], ["Al", 4.172, 2.086, 28.149], ["Pt", 4.172, 0.0, 29.622], ["Al", 4.172, 2.086, 31.112], ["Al", 2.086, 0.0, 31.112], ["Pt", 2.086, 2.086, 32.579], ["Al", 2.086, 0.0, 34.056], ["Al", 4.172, 2.086, 34.056], ["Pt", 4.172, 0.0, 35.619], ["Al", 4.172, 2.086, 36.926], ["Al", 2.086, 0.0, 36.926]]}, "run_times": ["r²SCAN relaxation of a bulk crystal, in VASP, 4 runs (1 to 3 atoms): 12 to 54 s each on 16 vCPUs (AMD EPYC, Intel Xeon).", "r²SCAN bands of a bulk crystal, in VASP (3 atoms): 103 s on 32 vCPUs (Intel Xeon).", "PBEsol relaxation of a bulk crystal, in VASP, 4 runs (1 to 3 atoms): 6 to 24 s each on 16 vCPUs (AMD EPYC, Intel Xeon).", "PBEsol bands of a bulk crystal, in VASP (3 atoms): 41 s on 32 vCPUs (AMD EPYC).", "RPBE relaxation of a bulk crystal, in VASP, 4 runs (1 to 3 atoms): 6 to 19 s each on 16 vCPUs (AMD EPYC, Intel Xeon).", "RPBE bands of a bulk crystal, in VASP (3 atoms): 67 s on 32 vCPUs (AMD EPYC).", "PBEsol bands with spin–orbit coupling of a bulk crystal, in VASP (3 atoms): 295 s on 32 vCPUs (Intel Xeon).", "PBEsol relaxation of a film, in VASP, 2 runs (32 atoms): 298 to 1,795 s each on 32 vCPUs (AMD EPYC).", "r²SCAN relaxation of a film, in VASP (32 atoms): 722 s on 32 vCPUs (AMD EPYC).", "r²SCAN single point of a film, in VASP, 2 runs (32 atoms): 1,253 to 1,502 s each on 32 vCPUs (AMD EPYC).", "r²SCAN bands of a film, in VASP (32 atoms): 2,070 s on 32 vCPUs (Intel Xeon).", "r²SCAN single point of a bulk crystal, in VASP, 2 runs (1 to 3 atoms): 20 to 68 s each on 16 vCPUs (AMD EPYC, Intel Xeon).", "PBEsol bands of a film, in VASP (32 atoms): 937 s on 32 vCPUs (AMD EPYC).", "PBEsol single point of a bulk crystal, in VASP, 2 runs (1 to 3 atoms): 5 to 23 s each on 16 vCPUs (AMD EPYC, Intel Xeon).", "RPBE bands of a film, in VASP (32 atoms): 1,039 s on 32 vCPUs (AMD EPYC).", "RPBE single point of a bulk crystal, in VASP, 2 runs (1 to 3 atoms): 37 s each on 16 vCPUs (AMD EPYC).", "PBEsol bands with spin–orbit coupling of a film, in VASP (32 atoms): 4,415 s on 32 vCPUs (AMD EPYC)."]}